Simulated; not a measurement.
{"formula": "Na2Sr6Rh", "space_group": "Fm-3m", "property": "plasma frequency and Fermi velocity", "method": {"name": "r²SCAN", "program": "The DFT code and BoltzTraP2 26.3.1", "known_error": "In our tests on 28 metals, its plasma frequencies missed the measured ones by 13% in the median and were mostly too high, most of all in the magnets Fe and FeSn, at 1.7 and 2.6 times the measured."}, "notes": ["BoltzTraP2 interpolated the bands from 56 irreducible k-points. The sums over the Fermi surface are at 300 K, without spin–orbit coupling. The plasma frequency is Drude's, unscreened. All electrons are taken to have one mean free path λ, which isn't calculated. Correlations that make electrons heavier are left out.", "These are the figures of the magnetic order that is given, and can change much with that order.", "The remaining notes are on the crystal's structure and ground state.", "r²SCAN can give a metal moments that are too large, or that the real one lacks, and can choose the wrong order."], "caution": "The crystal's structure or ground state is in some doubt; see the notes after the results.", "values": {"plasma_frequency_eV": 2.56, "rms_fermi_velocity_1e5_m_per_s": 4.83, "resistivity_times_mean_free_path_1e-16_ohm_m2": 39.4, "spin_polarisation_of_current_percent": 13}, "structure": {"cell": {"a": 11.943}, "sites": [["Na", "8c", 0.25, 0.25, 0.25], ["Sr", "24e", 0.2434, 0, 0], ["Rh", "4a", 0, 0, 0]], "relaxed_in": "r²SCAN", "starting_structure": "a calculated one from the Alexandria database"}, "ground_state": {"method": "r²SCAN", "program": "dft", "energy_above_hull_meV_per_atom": 10, "magnetic_order": "ferromagnetic", "kind_of_order_is_decided_in_this_method": false}, "notes_on_the_results": {"notes": ["The mean plasma frequency is 1.92 eV for the majority spin and 1.69 eV for the minority spin, which add in squares. In these sums the two spins have 0.27 and 0.24 states per eV and atom, with root-mean-square velocities of 4.98 and 4.66 × 10⁵ m/s. With one relaxation time, the current's spin polarisation is 13%, in favour of the majority spin.", "The remaining notes are on the crystal's structure and ground state.", "The magnetic order is undecided, since no order with opposed spins was tried."]}, "run_times": {"this_property": ["r²SCAN single point with band energies, 5 runs (9 atoms, 6×6×6 k-mesh, spin-polarised): from 23 s (bands at 29 k-points) to 65 s (bands at 320 k-points) on 16 vCPUs (Intel Xeon), summing to 3.3 min.", "BoltzTraP2, band interpolation and Boltzmann transport, 3 runs (9 atoms, 16 bands): from 3 s (29 irreducible k-points) to 5 s (56 irreducible k-points) on 4 vCPUs (AMD EPYC), summing to 13 s.", "Together these used 54 vCPU-minutes."]}}